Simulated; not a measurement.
{"material": "amorphous SiO₂/largely crystalline HfO₂ with an oxide layer of 50% Bi and 50% Sn, at 3.6×10¹⁴ cations/cm²", "family": "thinner and thicker dipole layers between amorphous silica and largely crystalline hafnia", "design": {"dopant": "Bi", "codopant": "Sn", "share": 50, "cations": 4}, "added_cations_1e14_per_cm2": {"Bi": 1.81, "Sn": 1.81}, "method": "Learned potentials made this structure. NEP89 quenched the two films, and PET-MAD relaxed them, and then, with every mass set to 25 u, melted the middle of the stack at 5000 K, held it at 3200 K for 4.5 ps, cooled it to 1400 K in 9 ps and then to 100 K, and relaxed it. r²SCAN at 500 eV (PAW, Γ point, dipole correction) then relaxed it for up to 12 steps, towards 0.12 eV/Å. Atoms tagged 0 stayed where the potentials put them, and those tagged 2 moved as one body. The undoped stacks' and crystalline oxides' values were calculated beforehand in the DFT code, with the same PAW files. A threshold shift is the vacuum step of a blank, which is the same stack with a layer of HfO₂, less this stack's. The blank's layer has as many cations as this one. What HSE06 adds to the blank is taken from a blank with eight. No cell was tested for whether bonds still join the silica to the hafnia.", "check_against_measurements": "At this dose the method failed its check. With La, Al and Y, mean shifts from the blank were 0.165 V off, where predicting no shift gives 0.166, though the three came out in the measured order. From the stack with no layer, which wasn't the check's zero, they were 0.05 V off. The measured values were interpolated or scaled from other doses, and the other elements and quantities are unchecked at this one. No measured shift was compared for Bi. No measured shift was compared for Sn.", "limits": "There is no silicon channel, gate metal or fixed charge, and the layer was put at the interface by hand. The potentials have no explicit long-range electrostatics. PET-MAD's energies favour large dipoles more than r²SCAN's do, so it probably exaggerates differences between layers. The slab's free faces can set its gap. The melt's height is fixed by an assumed volume for each oxide, which the added thickness mostly repeats.", "note": "This is one small glass. Its step scatters from glass to glass by 0.6 to 1.2 V, depending on the layer, so only the mean of many is a prediction. A state's shares are as the DFT code divides it among the atoms, and another division would give other shares.", "zero_of_the_shifts": "The blank only adds HfO₂ to HfO₂, which should shift nothing, yet its vacuum step lies 0.21 ± 0.05 V from that of the stack with no layer, for an unknown cause. So the zero of these shifts is unsure by about that much, and those from the blank were mostly more negative than the measured ones. This layer's mean shift is negative from the blank and positive from the stack with no layer, so the calculation doesn't show which way it moves a threshold.", "threshold_shift_of_all_cells_V": {"mean": -0.192, "standard_error": 0.061, "cells": 123, "mean_from_the_stack_with_no_layer": 0.01}, "r2SCAN": {"vacuum_step_hafnia_less_silica_eV": -1.12, "slab_gap_eV": 3.757, "highest_filled_state_shares": {"O": 0.95, "Si": 0.01, "Hf": 0.02, "Bi": 0.0, "Sn": 0.01}, "lowest_empty_state_shares": {"O": 0.56, "Si": 0.06, "Hf": 0.06, "Bi": 0.04, "Sn": 0.27}, "threshold_shift_V": -0.13, "largest_force_left_eV_per_angstrom": 0.113, "dopants": {"Bi": {"effective_coordination_number": 3.91, "oxygen_bond_angstrom": 2.218, "share_of_its_oxygens_on_Si": 0.33, "share_of_its_oxygens_on_Hf": 0.78}, "Sn": {"effective_coordination_number": 4.63, "oxygen_bond_angstrom": 2.006, "share_of_its_oxygens_on_Si": 0.6, "share_of_its_oxygens_on_Hf": 0.4}}, "Si_O_Si_bridges": 41, "oxygens_on_one_Si": 14, "O_O_bonds": 0}, "structure_from_the_learned_potentials": {"cell_angstrom": [10.5, 10.5, 28.0], "elements": "O O Si O O O O O O Si Si Si Si O O Si O Si O O O Si Si O O Si O O Si O O O O Si O Si Si O O Si O O O O O O O O Si O O O Si O O O O Si Si Si Si O Si Si O O O O O Si O O Hf O O Hf O Hf Hf O O O Hf Hf O O Hf O Hf O Hf O O O Hf O Hf O O O O O Hf O O O O O O O O O O O O O O O O Hf O O Hf Hf O O O Hf O O Hf Hf O O O Hf O O Hf Hf O Hf Hf Hf Bi O Sn O O O O Sn Bi O O", "tags": "11001001010010001110111011101010100111100110100101100101011000010011101021212121212121112222221211111221222211121111211111121122221122221221212211111111111", "positions_angstrom": [[2.157, 0.094, 14.153], [4.512, 8.658, 9.941], [0.344, 5.976, 6.267], [9.718, 9.804, 5.455], [7.255, 2.284, 14.684], [4.152, 6.838, 7.953], [7.251, 0.693, 5.339], [10.202, 1.096, 14.019], [0.529, 8.757, 7.574], [8.65, 0.366, 10.395], [0.458, 9.596, 8.946], [3.5, 6.407, 6.526], [2.786, 2.986, 11.342], [6.832, 5.11, 6.817], [0.654, 3.058, 7.998], [5.507, 4.121, 6.685], [7.162, 0.069, 9.756], [6.146, 6.725, 12.92], [7.901, 5.661, 9.218], [6.113, 8.684, 7.959], [1.499, 2.397, 10.482], [5.215, 3.775, 9.781], [6.894, 5.257, 10.433], [4.323, 5.068, 6.07], [0.824, 7.037, 12.25], [1.456, 8.361, 11.525], [6.741, 3.601, 10.448], [5.189, 3.599, 8.193], [0.418, 2.067, 9.325], [5.562, 2.706, 5.813], [5.657, 8.179, 12.296], [8.28, 10.356, 7.543], [8.355, 0.283, 11.981], [6.818, 10.139, 8.226], [4.544, 0.043, 5.423], [3.453, 0.576, 13.269], [7.908, 3.68, 15.289], [4.83, 5.845, 13.122], [9.591, 9.615, 9.883], [5.759, 1.071, 5.976], [3.595, 9.379, 7.574], [7.206, 6.057, 11.811], [5.283, 5.42, 10.085], [9.48, 6.137, 7.196], [3.081, 2.034, 12.668], [8.721, 3.647, 7.547], [3.735, 7.748, 5.564], [1.467, 8.736, 9.943], [0.486, 8.895, 5.94], [9.429, 1.792, 10.015], [2.019, 4.422, 14.139], [1.92, 6.02, 6.744], [4.563, 8.34, 8.378], [7.087, 9.97, 14.644], [1.916, 9.595, 5.495], [4.114, 2.807, 10.402], [0.292, 7.362, 5.37], [4.377, 8.753, 11.521], [5.612, 9.892, 15.318], [8.717, 0.44, 6.071], [3.476, 9.358, 5.945], [0.119, 4.393, 5.788], [10.071, 3.192, 6.782], [0.619, 10.256, 13.76], [9.642, 1.796, 6.07], [0.574, 0.648, 8.57], [3.022, 7.883, 11.913], [3.931, 10.231, 11.964], [9.297, 3.931, 14.511], [8.234, 5.179, 7.684], [7.07, 7.037, 14.223], [5.866, 0.78, 7.573], [6.629, 5.974, 21.134], [6.627, 5.642, 19.02], [4.88, 7.087, 20.843], [2.839, 5.929, 13.146], [6.628, 4.601, 22.606], [4.927, 4.506, 18.481], [1.381, 3.31, 22.234], [6.789, 4.789, 15.423], [3.131, 4.601, 22.605], [6.604, 0.504, 19.01], [8.38, 8.56, 22.23], [6.684, 1.813, 17.436], [1.382, 9.815, 20.647], [4.632, 0.309, 14.359], [8.333, 4.454, 18.601], [10.047, 8.502, 18.736], [3.129, 5.974, 21.131], [3.129, 9.851, 22.606], [10.13, 0.727, 21.13], [10.13, 4.603, 22.607], [3.13, 2.16, 22.661], [6.63, 7.41, 22.659], [1.397, 9.554, 18.449], [1.381, 4.565, 20.65], [10.04, 7.067, 17.269], [8.469, 5.692, 17.041], [4.914, 5.98, 17.018], [2.994, 3.214, 18.511], [8.384, 0.531, 17.082], [8.378, 4.565, 20.651], [8.38, 3.31, 22.234], [10.151, 5.774, 18.978], [10.13, 2.162, 22.658], [3.129, 7.41, 22.656], [4.88, 1.839, 20.843], [10.13, 7.413, 22.658], [0.927, 3.074, 16.646], [3.36, 8.462, 18.217], [5.35, 8.39, 15.845], [8.378, 9.815, 20.646], [2.887, 6.912, 14.92], [10.144, 0.472, 19.058], [3.194, 0.442, 18.857], [1.132, 0.438, 17.033], [8.379, 7.09, 20.842], [3.088, 5.69, 18.92], [6.542, 8.432, 18.583], [6.744, 6.715, 16.254], [8.342, 8.136, 16.796], [10.074, 3.19, 18.805], [10.07, 1.659, 17.457], [6.629, 0.724, 21.133], [5.057, 2.958, 17.036], [6.726, 3.178, 18.864], [10.129, 9.853, 22.6], [1.381, 8.56, 22.23], [4.879, 9.812, 20.649], [1.381, 1.842, 20.843], [8.271, 9.469, 18.454], [1.336, 4.34, 18.578], [4.881, 4.563, 20.648], [6.631, 2.16, 22.659], [6.63, 9.851, 22.605], [4.88, 8.558, 22.232], [0.84, 9.703, 12.214], [8.38, 1.841, 20.842], [3.129, 0.724, 21.134], [3.004, 6.915, 16.859], [1.379, 7.09, 20.841], [4.968, 9.563, 18.562], [10.129, 5.975, 21.134], [4.881, 3.309, 22.232], [3.114, 1.77, 16.982], [8.342, 3.075, 16.826], [8.25, 0.806, 13.846], [2.636, 4.534, 11.651], [10.245, 6.444, 15.142], [5.394, 0.223, 16.774], [10.238, 9.113, 14.484], [0.523, 4.546, 15.291], [9.46, 7.424, 13.505], [1.333, 5.578, 16.944], [1.288, 8.125, 17.0]]}, "structure_after_r2SCAN": {"cell_angstrom": [10.5, 10.5, 28.0], "elements": "O O Si O O O O O O Si Si Si Si O O Si O Si O O O Si Si O O Si O O Si O O O O Si O Si Si O O Si O O O O O O O O Si O O O Si O O O O Si Si Si Si O Si Si O O O O O Si O O Hf O O Hf O Hf Hf O O O Hf Hf O O Hf O Hf O Hf O O O Hf O Hf O O O O O Hf O O O O O O O O O O O O O O O O Hf O O Hf Hf O O O Hf O O Hf Hf O O O Hf O O Hf Hf O Hf Hf Hf Bi O Sn O O O O Sn Bi O O", "tags": "11001001010010001110111011101010100111100110100101100101011000010011101021212121212121112222221211111221222211121111211111121122221122221221212211111111111", "positions_angstrom": [[2.111, 0.168, 14.043], [4.52, 8.647, 9.931], [0.344, 5.976, 6.267], [9.718, 9.804, 5.455], [7.269, 2.356, 14.525], [4.152, 6.838, 7.953], [7.251, 0.693, 5.339], [10.256, 1.402, 13.918], [0.529, 8.757, 7.574], [8.648, 0.361, 10.422], [0.458, 9.596, 8.946], [3.5, 6.407, 6.526], [2.743, 3.069, 11.255], [6.832, 5.11, 6.817], [0.654, 3.058, 7.998], [5.507, 4.121, 6.685], [7.166, 0.047, 9.763], [6.073, 6.81, 12.86], [7.9, 5.685, 9.204], [6.113, 8.684, 7.959], [1.466, 2.416, 10.455], [5.207, 3.807, 9.775], [6.862, 5.318, 10.4], [4.323, 5.068, 6.07], [0.696, 7.172, 12.108], [1.414, 8.471, 11.472], [6.723, 3.666, 10.465], [5.189, 3.599, 8.193], [0.389, 2.065, 9.311], [5.562, 2.706, 5.813], [5.561, 8.287, 12.314], [8.28, 10.356, 7.543], [8.411, 0.299, 12.014], [6.818, 10.139, 8.226], [4.544, 0.043, 5.423], [3.376, 0.675, 13.122], [7.868, 3.831, 14.996], [4.797, 5.876, 13.017], [9.598, 9.602, 9.893], [5.759, 1.071, 5.976], [3.595, 9.379, 7.574], [7.151, 6.193, 11.737], [5.259, 5.458, 10.03], [9.48, 6.137, 7.196], [3.013, 2.159, 12.615], [8.721, 3.647, 7.547], [3.735, 7.748, 5.564], [1.524, 8.802, 9.895], [0.486, 8.895, 5.94], [9.404, 1.784, 9.989], [1.905, 4.582, 13.927], [1.92, 6.02, 6.744], [4.563, 8.34, 8.378], [6.986, 9.953, 14.44], [1.916, 9.595, 5.495], [4.104, 2.836, 10.382], [0.292, 7.362, 5.37], [4.314, 8.849, 11.482], [5.534, 9.981, 15.116], [8.717, 0.44, 6.071], [3.476, 9.358, 5.945], [0.119, 4.393, 5.788], [10.071, 3.192, 6.782], [0.558, 10.504, 13.614], [9.642, 1.796, 6.07], [0.574, 0.648, 8.57], [2.962, 7.986, 11.878], [3.813, 10.344, 11.793], [9.173, 4.23, 14.148], [8.234, 5.179, 7.684], [7.021, 7.123, 14.142], [5.866, 0.78, 7.573], [6.606, 6.292, 20.743], [6.65, 5.958, 18.424], [4.857, 7.406, 20.452], [2.802, 6.03, 12.959], [6.604, 4.919, 22.215], [4.87, 4.678, 18.097], [1.358, 3.629, 21.843], [6.707, 4.857, 15.337], [3.107, 4.92, 22.214], [6.638, 0.793, 18.615], [8.357, 8.879, 21.839], [6.669, 2.061, 17.028], [1.359, 10.134, 20.256], [4.581, 0.385, 14.146], [8.36, 4.673, 18.221], [10.049, 8.79, 18.394], [3.105, 6.292, 20.74], [3.106, 10.169, 22.215], [10.107, 1.046, 20.739], [10.106, 4.922, 22.216], [3.107, 2.479, 22.27], [6.607, 7.728, 22.268], [1.388, 9.821, 18.096], [1.358, 4.883, 20.259], [10.039, 7.35, 16.936], [8.619, 5.843, 16.616], [4.785, 6.101, 16.662], [2.961, 3.492, 18.122], [8.412, 0.722, 16.574], [8.355, 4.884, 20.26], [8.357, 3.628, 21.843], [10.13, 6.06, 18.626], [10.107, 2.48, 22.267], [3.106, 7.728, 22.266], [4.857, 2.157, 20.452], [10.107, 7.731, 22.267], [0.857, 3.378, 16.316], [3.288, 8.721, 17.982], [5.185, 8.544, 15.786], [8.355, 10.133, 20.255], [2.836, 7.124, 14.632], [10.052, 0.756, 18.675], [3.181, 0.741, 18.458], [1.106, 0.699, 16.681], [8.356, 7.408, 20.451], [3.028, 5.972, 18.557], [6.532, 8.717, 18.37], [6.718, 6.796, 16.207], [8.26, 8.309, 16.574], [10.073, 3.441, 18.492], [10.058, 1.924, 17.081], [6.606, 1.043, 20.742], [4.996, 3.112, 16.703], [6.702, 3.461, 18.46], [10.106, 10.172, 22.209], [1.358, 8.879, 21.839], [4.856, 10.13, 20.258], [1.358, 2.16, 20.452], [8.262, 9.747, 18.109], [1.297, 4.62, 18.207], [4.858, 4.881, 20.257], [6.607, 2.478, 22.268], [6.607, 10.17, 22.214], [4.857, 8.876, 21.841], [0.82, 9.839, 12.126], [8.356, 2.159, 20.451], [3.106, 1.043, 20.743], [2.984, 7.188, 16.564], [1.356, 7.408, 20.45], [4.944, 9.795, 18.201], [10.106, 6.294, 20.743], [4.858, 3.628, 21.841], [3.063, 2.025, 16.592], [8.404, 3.273, 16.517], [8.354, 0.734, 13.953], [2.601, 4.634, 11.457], [10.207, 6.79, 14.784], [5.389, 0.444, 16.472], [9.883, 9.512, 14.225], [0.363, 4.854, 14.988], [9.258, 7.675, 13.198], [1.268, 5.876, 16.594], [1.27, 8.428, 16.625]]}, "run_times": ["melt and quench of 2 cells with the learned potential PET-MAD, 64 runs (155 atoms): 1,879 to 5,284 s each on 4 vCPUs (AMD EPYC, Intel Xeon).", "r²SCAN relaxation, 128 runs (155 atoms): 81 to 1,087 s each on 16 vCPUs (AMD EPYC, Intel Xeon).", "HSE06 single point, 4 runs (155 atoms): 502 to 830 s each on 16 vCPUs (AMD EPYC, Intel Xeon)."]}